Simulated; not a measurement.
{"formula": "C12H8N2O4Zn", "space_group": "Fdd2", "property": "band gap under pressure", "method": {"name": "r²SCAN+rVV10, from cells of slightly less and more volume with the shape and atoms relaxed, at 0 K", "program": "dft", "known_error": "In our tests of r²SCAN on nine mostly stiff crystals without moments, the gap's dE/d ln V was on average 1.0 eV from the measured one and its dE/dP 7 meV per GPa, though a soft crystal's error per GPa can be many times that."}, "notes": ["Its molecules, chains or layers are only weakly bound to one another, so the modulus, and any slope per GPa, is rough.", "The remaining notes are on the crystal's structure and ground state.", "The gap in r²SCAN+rVV10 is typically 20 to 30% too narrow, by our tests."], "values": {"gap_slope_with_pressure_meV_per_GPa": -147, "gap_slope_with_log_volume_eV": 2.05, "least_direct_gap_slope_with_log_volume_eV": 1.81, "hydrostatic_bulk_modulus_GPa": 13.9}, "structure": {"cell": {"a": 12.636, "b": 19.522, "c": 8.938}, "sites": [["N", "16b", 0.0919, 0.0616, 0], ["H", "16b", -0.0005, 0.1475, 0.0349], ["H", "16b", 0.0269, 0.0759, 0.5079], ["H", "16b", 0.0545, 0.2319, 0.209], ["H", "16b", 0.1166, 0.2245, 0.8846], ["Zn", "8a", 0, 0, 0.1356], ["C", "16b", 0.0025, 0.3244, 0.1005], ["C", "16b", 0.0248, 0.3935, 0.0784], ["C", "16b", 0.071, 0.1286, 0.9816], ["C", "16b", 0.0708, 0.2856, 0.1877], ["C", "16b", 0.0938, 0.2088, 0.5366], ["C", "16b", 0.1135, 0.4209, 0.1479], ["O", "16b", 0.1058, 0.4263, 0.6858], ["O", "16b", 0.1211, 0.2667, 0.5819]], "relaxed_in": "r²SCAN+rVV10", "starting_structure": "a measured one from the Crystallography Open Database"}, "ground_state": {"method": "r²SCAN+rVV10", "program": "dft", "energy_above_hull_meV_per_atom": 208, "band_gap_eV": 3.36, "magnetic_order": "none"}, "notes_on_the_results": {"notes": ["With 2% less and more volume (steps of 0.02 in ln V), and the shape and atoms relaxed, the pressure changes by +0.31 and −0.25 GPa, which is a bulk modulus of 13.9 GPa. Each 1% of volume changes a by −0.06%, b by 0.52% and c by 0.54%.", "The r²SCAN+rVV10 gap changes by −40 meV when squeezed and by +42 meV when stretched, so dE/d ln V is 2.05 eV and dE/dP is −147.5 meV per GPa.", "The least direct gap changes by −34 meV when squeezed and by +38 meV when stretched, so its dE/d ln V is 1.81 eV and its dE/dP is −130.0 meV per GPa.", "The remaining notes are on the crystal's structure and ground state.", "Its volume ends 6% smaller than in the measured structure from which it began. The calculation leaves out thermal and zero-point expansion."]}, "run_times": {"this_property": ["r²SCAN+rVV10 relaxation in a fixed cell, 6 runs (54 atoms, 75 k-points): from 20 s (1 step) to 63 s (9 steps) on 16 vCPUs (AMD EPYC), summing to 4.1 min.", "r²SCAN+rVV10 single point with band energies, 3 runs (54 atoms, bands at 36 k-points): from 22 s (16 k-points) to 24 s (3×3×3 k-mesh) on 16 vCPUs, summing to 69 s.", "Together these used 85 vCPU-minutes."]}}